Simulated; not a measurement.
{"formula": "Na3LiBi2O6", "space_group": "C2/m", "property": "effective masses", "method": {"name": "r²SCAN without spin–orbit coupling or phonons, as the bare bands' conductivity masses, averaged over each edge's carriers at 300 K", "program": "The DFT code and BoltzTraP2 26.3.1"}, "notes": ["A carrier's mass is the harmonic mean over directions.", "The distance to the next band is the least at one k-point, among the states within 0.1 eV of the edge.", "The moments are held in their order, which a real crystal may have lost at 300 K. Another order, even of nearly the same energy, can halve or double a heavy mass.", "Values are capped at 50 mₑ. A heavier mass is only rough, and the interpolation's noise can make it far too light.", "The remaining notes are on the crystal's structure and ground state.", "r²SCAN can choose the wrong magnetic order, or give one to a crystal that really has none."], "caution": "Some of these results are doubtful; see the notes after them.", "structure": {"cell": {"a": 5.803, "b": 9.998, "c": 5.808, "beta": 109.22}, "sites": [["Na", "2a", 0, 0, 0], ["Na", "4g", 0, 0.3427, 0], ["Li", "2d", 0, 0.5, 0.5], ["Bi", "4h", 0, 0.1665, 0.5], ["O", "4i", 0.2339, 0, 0.7257], ["O", "8j", 0.2462, 0.3258, 0.7201]], "relaxed_in": "r²SCAN", "starting_structure": "a calculated one from the Alexandria database"}, "values": {"electron_mass_mₑ": 3.1, "electron_masses_by_direction_mₑ": {"along b": 1.5, "at 20° from the normal to the bc plane": 3.4, "at 20° from c": "over 50"}, "electron_density_of_states_mass_mₑ": 6.5, "effective_density_of_conduction_states_at_300_K_per_cm3": 4.2e+20, "distance_to_the_next_conduction_band_of_its_spin_eV": 0.06, "hole_mass_mₑ": 4.0, "hole_masses_by_direction_mₑ": {"along b": 2.2, "normal to the bc plane": 4.9, "along c": 12}, "hole_density_of_states_mass_mₑ": 6.9, "effective_density_of_valence_states_at_300_K_per_cm3": 4.6e+20, "distance_to_the_next_valence_band_of_its_spin_eV": 0.03}, "ground_state": {"method": "r²SCAN", "program": "dft", "energy_above_hull_meV_per_atom": 92, "magnetic_order": "antiferromagnetic"}, "notes_on_the_results": {"notes": ["Electrons: 1.47 mₑ along b, 3.44 at 20° from the normal to the bc plane and 72 at 20° from c, with a harmonic mean of 3.05. Their density-of-states mass, with all bands and valleys, is 6.52 mₑ. At the edge's own wavevector, the next band of its spin lies 0.52 eV higher. Among the states within 0.1 eV of the edge, that vertical distance falls to about 0.06 eV.", "The gap of these bands, 0.20 eV, is well under HSE06's, 0.86, so their edges may be other states than the real ones, or have other shapes.", "The magnetic cell is twice as large as the crystal's primitive cell. That folds the bands, so the next band can be the same one, brought from another wavevector.", "The remaining notes are on the crystal's structure and ground state.", "In r²SCAN, a gap as narrow as this crystal's is often half the real one, or less.", "By the formula's charges, its Bi has a partly filled s shell, so in the real crystal those ions may split into two valences, and have no moments. In our tests the lowest forms of BaBiO₃, SrBiO₃ and BiO₂ had two Bi sites and no moments."], "on_the_method": {"known_error": "We have no test on magnets or on bands as narrow as its electrons' and holes', whose masses depend strongly on the functional, and whose real carriers often hop as small polarons."}}, "run_times": {"this_property": ["r²SCAN single point with band energies, 6 runs (24 atoms, 320 k-points, spin-polarised): from 25 s (bands at 1 k-point) to 2.2 min (bands at 295 k-points) on 16 vCPUs (Intel Xeon), summing to 8.3 min.", "BoltzTraP2, band interpolation and Boltzmann transport (24 atoms, 8 bands, 572 irreducible k-points): 6 s on 4 vCPUs (AMD EPYC).", "Together these used 2.2 vCPU-hours."]}}